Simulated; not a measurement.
{"film": "amorphous In–Ga–Zn oxide (In:Ga:Zn = 10:1:1)", "defect": "two H in an oxygen vacancy", "method": "Plane-wave PAW DFT in VASP 6.6.1, with the potentials In_d, Ga_d_GW, Zn, O and H, at 450 eV, in a periodic amorphous cell of about 72 metal atoms, made self-consistent at the one k-point (¼, ¼, ¼). Each run begins with a rough one in PBEsol, which in a charged cell gives a BRMIX warning, as it starts from neutral atoms. Every run is a single point at a structure that r²SCAN relaxed in our DFT code, in a cell that a learned potential had quenched. A defect's structure is a minimum from a search about one site. It needn't be the lowest there, nor its charge the stable one. The cell has one defect for about 100 O, and a uniform background cancels any charge. Its O are matched to the perfect film's by the least movement, which also names any vacant site, and a distance from the defect is from the nearest of that site and its H. r²SCAN and LAK are meta-GGAs, and HSE06 is a screened hybrid. A shift is a core electron's binding energy, as XPS sees it, less its element's mean in the perfect cell. An initial-state shift has no hole, and is that of the depth of r²SCAN's 1s level, for the metals too. A shift with the hole comes from the cost in total energy of taking an electron from one atom's O 1s, In 3d, Ga 2p or Zn 2p shell and out of the cell, while the valence electrons relax, without spin, and the atoms and the other core electrons are held. That cost less the 1s level's depth is set against its mean over eight O, or two atoms of that metal, drawn at random from the perfect cell, and the difference is added to the initial-state shift. A defect's cell is aligned with the perfect one on the levels of the half of the atoms that lie furthest from the defect. The atoms described are any hydroxyl's O, the nearest metal to any H on metal and, where electrons are trapped, the nearby metal or pair of metals whose spheres gain most s electrons in r²SCAN. Beside an H, those must also match the metals that hold the electrons in our DFT code. If that leaves no O or no metal, the most changed one is added, which is that within 4 Å whose 1s level the defect moves most, up or down. In, Ga and Zn count as bonded to O within 2.65, 2.35 and 2.5 Å, and to H within 2.45, 2.2 and 2.25, and H to O within 1.3.", "film's_making": "The film is modelled by 7 cubic, periodic and stoichiometric cells of 177 atoms, with no surface and no hydrogen of their own. A learned potential cooled each from a melt, at 30 K/ps from 1,900 to 700 K, at no pressure. Most compositions were cooled more slowly, but those like this one then tend to crystallise. 1 more of this film's cells was dropped for beginning to crystallise. r²SCAN relaxed the cells to zero pressure, though a cube keeps a shear stress of about 1 GPa, and aged them: it put a vacancy (neutral, and +2) or a proton at each O, or a hydride beside each metal atom, relaxed, undid that and relaxed again, and kept any form that was over 0.04 eV lower with no O–O or metal–metal bond. A wider search can still find lower ones. A sputtered or ALD film isn't made so, and its structure may differ.", "known_errors": "An initial-state shift can have the wrong sign beside a defect: in our first 450 or so defects, r²SCAN's hole added 0.4 to 1.0 eV at a hydroxyl, and took 0.3 to 1.0 eV from a metal with trapped electrons, 0.2 ± 0.1 from a hydride's metal and 0.1 ± 0.2 from an O beside a vacancy. Beside a charged defect that was alone, with no free carriers, the shifts would be roughly 0.2 eV higher for each positive charge and lower for each negative one, which can be 100% of them, and that isn't added. The few drawn atoms leave the zero of the shifts with a hole unsure by about 0.04 eV, or 8% of a shift of 0.5 eV. In five defects' cells, a cutoff of 600 eV or four k-points moved r²SCAN's shifts by at most 0.01 eV, or 2% of their mean size. Between gases, such shifts were within about 5% of those of PySCF with all electrons, though each metal had only two or three gases. No larger cell was tried, and no second code has repeated a film.", "lab_check": "Against hydroxyls' measured O 1s shifts in eight crystalline hydroxides and oxyhydroxides, r²SCAN's were 14% (0.16 eV) off on average, mostly too small, which passes our bar of 25%. LAK's and HSE06's were 12% off. In amorphous InGaZnO₄, ZnGa₂O₄ and ZnAl₂O₄, seven separations of O 1s from a metal's line, less the same in that metal's own oxide, were 92% (0.23 eV) off in r²SCAN, which misses that bar, though the sources themselves scatter by 0.1 to 0.3 eV. The shifts of metal–metal bonds in GaSe and InSe had the right sign and were 33% too small, but are too few for a test. No shift at a vacancy or a hydride was checked.", "series": "XPS shifts: pairs of H in oxygen vacancies in amorphous In–Ga–Zn oxide (In:Ga:Zn = 10:1:1)", "cell": {"name": "cell 5, site 176", "atoms_with_no_defect": "In60 Ga6 Zn6 O105", "side_Å": 13.35, "film's_density_g/cm³": 6.57}, "charge": "0", "hydrogen_is": "two H on metals", "metals_about_the_vacant_site_in_the_perfect_film": "In2Ga", "atoms_within_4_Å_of_the_defect_or_described_below,_by_their_numbers_in_this_cell,_xyz_in_Å": "the vacant site: 0.05 -0.36 -0.21; H 176: 0.00 0.00 0.00; H 177: -1.56 -0.90 -1.77; In 56: -1.68 -0.82 0.07; In 55: 1.35 0.90 0.93; In 24: -3.54 0.28 -1.96; O 132: 2.54 -0.18 -0.56; O 140: -3.79 -1.47 -0.72; O 154: -0.27 2.16 1.61; O 134: 0.77 -0.39 2.64; O 145: -3.65 -1.19 -3.62; O 162: -1.04 -2.54 1.16; Ga 63: 2.06 -0.78 -2.25; Zn 66: -3.80 -2.71 -2.22; O 94: -2.79 1.15 -0.11; O 90: 0.78 0.21 -3.20; In 8: 0.11 -1.56 -4.15; O 106: -2.66 1.58 -3.24; In 48: 0.87 -2.42 2.03; In 40: -1.49 2.79 -0.15; O 133: 1.18 -2.43 -2.35; O 122: -2.43 -0.38 2.06; O 129: -2.50 -4.00 -1.49; O 112: 2.37 2.51 0.08; O 79: 2.59 -2.61 0.68; O 143: -0.14 3.10 -1.67; O 165: -1.00 -3.44 -4.18; In 3: -1.05 0.75 3.35; Zn 69: -2.21 0.76 -5.01; In 13: -0.50 -4.40 -2.34; O 86: -1.41 -1.02 -5.50; In 21: -2.82 -2.64 -5.09", "atoms": [{"line": "O 1s of atom 94", "is": "the most changed O within 4 Å", "neighbours_(and_how_many_O_each_metal_has)": "In at 2.08 Å (5 O), In at 2.18 Å (5 O), In at 2.27 Å (4 O), In at 2.35 Å (5 O)", "from_the_defect_Å": 2.91, "in_the_perfect_film": "In at 2.04 Å (5 O), In at 2.09 Å (5 O), In at 2.12 Å (5 O)", "moved_from_there_Å": 0.28, "initial-state_shift_in_r²SCAN_eV": 0.11, "of_which_the_change_from_the_perfect_film_eV": 0.27, "shift_with_the_hole_eV": {"r²SCAN": 0.02, "LAK": 0.03, "HSE06": 0.02}}, {"line": "In 3d of atom 56", "is": "the nearest metal to an H on metal", "neighbours": "O at 2.13, 2.17, 2.27 and 2.34 Å; H at 1.84 and 1.87 Å; nearest metal In at 2.96 Å", "from_the_defect_Å": 1.81, "in_the_perfect_film": "O at 2.04, 2.06, 2.12, 2.13 and 2.15 Å; nearest metal In at 3.12 Å", "moved_from_there_Å": 0.35, "initial-state_shift_in_r²SCAN_eV": 0.37, "of_which_the_change_from_the_perfect_film_eV": 0.5, "shift_with_the_hole_eV": {"r²SCAN": 0.07, "LAK": 0.05, "HSE06": 0.06}}], "other_atoms_within_4_Å": {"columns": "the atom (and its neighbours), its distance from the defect in Å, its initial-state shift in r²SCAN, and the change in that from the perfect film, in eV", "rows": ["In 55 (5 O and 1 H, was 6 O) 1.87 0.07 0.02", "In 24 (5 O and 1 H, was 5 O) 2.31 -0.11 -0.03", "O 132 (In3Ga) 2.52 0.41 0.12", "O 140 (In2GaZn) 2.52 0.33 -0.22", "O 154 (In4) 2.71 0.23 -0.18", "O 134 (In4) 2.77 0.30 0.03", "O 145 (In3Zn) 2.80 0.35 -0.16", "O 162 (In4) 2.80 0.31 0.06", "Ga 63 (4 O) 2.89 0.33 0.28", "Zn 66 (4 O, was 5 O) 2.91 0.51 0.39", "O 90 (In2Ga) 2.96 -0.07 -0.12", "In 8 (5 O) 2.98 0.04 -0.01", "O 106 (In2Zn) 3.08 -0.25 0.00", "In 48 (5 O) 3.15 0.19 -0.05", "In 40 (5 O) 3.16 0.08 0.02", "O 133 (In3Ga) 3.19 -0.11 -0.24", "O 122 (In4) 3.20 0.20 0.16", "O 129 (In3Zn) 3.25 0.14 0.11", "O 112 (In2Zn) 3.46 -0.64 0.02", "O 79 (In3) 3.51 -0.16 -0.03", "O 143 (In3Zn) 3.53 -0.19 0.06", "O 165 (In4) 3.55 0.17 0.18", "In 3 (6 O) 3.59 0.21 0.04", "Zn 69 (4 O) 3.70 -0.10 -0.04", "In 13 (6 O) 3.71 -0.19 0.27", "O 86 (In3Zn) 3.74 0.18 -0.02", "In 21 (6 O) 3.95 0.29 0.10"]}, "initial-state_shifts_in_r²SCAN_of_the_cell's_104_O": {"mean_change_from_the_perfect_film_of_the_17_within_4_Å_eV": 0.0, "greatest_eV": {"here": 0.84, "at_the_same_sites_in_the_perfect_film": 0.67}, "number_over_+0.8_eV": {"here": 1, "at_the_same_sites_in_the_perfect_film": 0}}, "mean_seconds_for_one_hole_on_16_vCPUs,_with_the_last_two_starting_from_r²SCAN's_orbitals": {"the start in PBEsol": 276, "r²SCAN": 486, "LAK": 552, "HSE06": 2916}, "run_times": ["r²SCAN ground state, with core levels and field gradients, in VASP, 2 runs (177 to 178 atoms): 692 to 831 s each on 16 vCPUs (AMD EPYC, Intel Xeon).", "single points with a core hole in r²SCAN, then LAK, then HSE06, in VASP, 2 runs (178 atoms): 3,933 to 4,529 s each on 16 vCPUs (AMD EPYC).", "LAK ground state, with core levels and field gradients, in VASP (178 atoms): 956 s on 16 vCPUs (AMD EPYC).", "HSE06 ground state, with core levels and field gradients, in VASP (178 atoms): 3,875 s on 16 vCPUs (AMD EPYC)."]}